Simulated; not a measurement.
{"formula": "AgCuHgSiS4", "space_group": "I-4", "property": "effective masses", "method": {"name": "r²SCAN without spin–orbit coupling or phonons, as the bare bands' conductivity masses, averaged over each edge's carriers at 300 K", "program": "The DFT code and BoltzTraP2 26.3.1"}, "notes": ["A carrier's mass is the harmonic mean over directions.", "The distance to the next band is the least at one k-point, among the states within 0.1 eV of the edge.", "Spin–orbit coupling splits a degenerate valence top, and can make the holes' density-of-states mass lighter.", "The remaining notes are on the crystal's structure and ground state.", "r²SCAN puts Cu's and Ag's filled d levels too high, so such a compound's gap is typically 0.6 to 1.1 eV too narrow, and can close."], "caution": "Some of these results are doubtful; see the notes after them.", "structure": {"cell": {"a": 5.574, "c": 10.658}, "sites": [["Ag", "2a", 0, 0, 0], ["Cu", "2b", 0, 0, 0.5], ["Hg", "2c", 0, 0.5, 0.25], ["Si", "2d", 0, 0.5, 0.75], ["S", "8g", 0.1969, 0.2662, 0.6278]], "relaxed_in": "r²SCAN", "starting_structure": "a calculated one from the Open Quantum Materials Database"}, "values": {"electron_mass_mₑ": 0.19, "electron_masses_by_direction_mₑ": {"in the ab plane": 0.17, "along c": 0.27}, "electron_density_of_states_mass_mₑ": 0.18, "effective_density_of_conduction_states_at_300_K_per_cm3": 2e+18, "conduction_bottom_at": "Γ", "distance_to_the_next_conduction_band_eV": 1.95, "hole_mass_mₑ": 1.2, "hole_masses_by_direction_mₑ": {"in the ab plane": 1.1, "along c": 1.4}, "hole_density_of_states_mass_mₑ": 2.4, "effective_density_of_valence_states_at_300_K_per_cm3": 9.5e+19, "valence_top_at": "Γ", "distance_to_the_next_valence_band_eV": 0.0}, "ground_state": {"method": "r²SCAN", "program": "dft", "energy_above_hull_meV_per_atom": 7, "magnetic_order": "none"}, "notes_on_the_results": {"notes": ["Two bands meet at the valence top.", "The gap of these bands, 0.62 eV, is well under HSE06's with spin–orbit coupling, 1.45, so a light band's mass is probably too light."], "on_the_method": {"known_error": "These bands' gap is far from HSE06's, which our tests don't cover, and a light band's mass can then be off by a factor of two or more."}}, "run_times": {"this_property": ["r²SCAN single point with band energies, 2 runs (8 atoms, 128 k-points): 23 s (bands at 68 k-points) and 30 s (bands at 67 k-points) on 4 vCPUs (Intel Xeon).", "r²SCAN single point with band energies, 4 runs (8 atoms, 128 k-points): from 9 s (bands at 284 k-points) to 25 s (bands at 320 k-points) on 16 vCPUs, summing to 60 s.", "BoltzTraP2, band interpolation and Boltzmann transport (8 atoms, 4 bands, 657 irreducible k-points): 25 s on 4 vCPUs (AMD EPYC).", "Together these used 21 vCPU-minutes."]}}